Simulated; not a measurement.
{"formula": "RbSrUBr6", "space_group": "P-31c", "property": "orbital make-up of the electronic states", "method": {"name": "r²SCAN+U (U = 1 eV on uranium), with Löwdin's projections of the states", "program": "dft", "known_error": "We haven't tested it with a U on an f shell, and without a U another choice of orbitals often changes a share by 10 to 60% of itself, and typically moves a centre by 0.1 eV, or by 0.3 for an early metal's d and 0.7 for a metal's p."}, "notes": ["The DFT code projects the states on free atoms' orbitals, made orthogonal by Löwdin's method, and our own script averages over energy, so counts and shares are approximate.", "A shell's centre is the mean energy of the middle 80% of its filled states, over all its element's atoms, and its marks are the means around their 10% and 90% points. Its count includes its share of the bonds, so a formally empty shell has one too.", "Energies are from the valence-band top, and states are counted down to −12 eV, or −17 for Rb 4p, U 6d and Br 4p. A shell may have gaps between its marks, so its centre is a mean and needn't be a level. Weight in a distant band can pull a mark far out, and the centre too.", "The U lowers the filled states of the shell that it acts on and raises the empty ones, so these figures depend on its size.", "In reality the 5f states of U are much changed by spin–orbit coupling and by correlation, which are left out, so their figures are only a rough guide.", "The shares of the highest filled and the lowest empty state are means over any states that are degenerate with them. Those within 0.3 eV can differ, since a flatter band nearby can outweigh that state.", "The rest of the states lies in shells that aren't named, such as most elements' outer s, or in no orbital, as between the atoms. Most metals' empty p shells aren't projected on, so their neighbours' counts and shares take in part of that weight.", "The empty d shell of Sr is projected on for the shares, and not for the counts.", "The d shells of Sr and U are wide enough to take in part of the neighbours' states, so their weight in the filled states can be too high.", "These states are calculated without spin–orbit coupling, which would split Br 4p and Rb 4p.", "The remaining notes are on the crystal's structure and ground state.", "The ground state's moments on uranium are the spins alone, without the orbital moments that spin–orbit coupling brings. The real moments on uranium, and their order, may be quite different, or they may vanish.", "In our tests on UO₂, CeO₂ and CeF₃, the gap in r²SCAN+U was about 1 to 3 eV too narrow (against the measured gaps in Chen and Kaltsoyannis, J. Phys. Chem. C 126, 11426, 2022; Lukens et al., Chemical Science, 2023; and Itoh et al., Journal of Luminescence, 2009).", "With spin–orbit coupling a gap in r²SCAN+U is usually too narrow, so it needn't be nearer the real one than the gap without.", "r²SCAN+U can choose the wrong magnetic order, or give one to a crystal that really has none."], "caution": "The crystal's structure or ground state is in some doubt; see the notes after the results.", "structure": {"cell": {"a": 7.825, "c": 14.379}, "sites": [["Rb", "2b", 0, 0, 0], ["Sr", "2c", "1/3", "2/3", 0.25], ["U", "2d", "2/3", "1/3", 0.25], ["Br", "12i", 0.0117, 0.3749, 0.6336]], "relaxed_in": "r²SCAN+U (U = 1 eV on uranium)", "starting_structure": "a calculated one from the Alexandria database"}, "values": {"filled_shells": {"Rb 4p": {"electrons_per_atom": 6.0, "centre_eV": -11.31, "lower_mark_eV": -11.3, "upper_mark_eV": -11.3}, "U 6d": {"electrons_per_atom": 1.7, "centre_eV": null, "lower_mark_eV": null, "upper_mark_eV": -3.3}, "U 5f": {"electrons_per_atom": 3.2, "centre_eV": -0.06, "lower_mark_eV": -1.7, "upper_mark_eV": 0.0}, "Br 4p": {"electrons_per_atom": 5.5, "centre_eV": -3.27, "lower_mark_eV": -4.0, "upper_mark_eV": -2.7}}, "shares_within_0.3_eV_of_the_valence_band_top_percent": {"U 5f": 95, "Br 4p": 4}, "shares_within_0.3_eV_of_the_conduction_band_bottom_percent": {"U 5f": 76, "U 6d": 13, "Br 4p": 4, "Sr 4d": 4, "the rest": 4}, "shares_of_the_highest_filled_state_percent": {"U 5f": 95, "Br 4p": 5}, "shares_of_the_lowest_empty_state_percent": {"U 5f": 58, "U 6d": 24, "Sr 4d": 10, "Br 4p": 4, "the rest": 5}, "other_spins_edge_below_the_valence_band_top_eV": 2.54, "other_spins_edge_above_the_conduction_band_bottom_eV": 0.36, "top_and_bottom_have_opposite_spins": false}, "ground_state": {"method": "r²SCAN+U", "program": "dft", "energy_above_hull_meV_per_atom": 29, "magnetic_order": "ferromagnetic", "kind_of_order_is_decided_in_this_method": false}, "notes_on_the_results": {"notes": ["Part of U 6d lies far down, among the s bands, which pull its lower mark down to −15.4 eV, and can pull its centre too, which comes out at −5.25 eV, so neither is given as a value.", "The highest energy at which Rb 4p holds most of the states is −11.28 eV, and the next band begins 6.80 eV above that.", "The remaining notes are on the crystal's structure and ground state.", "The magnetic order is undecided, since the lowest states are too close to rank with confidence. The spins lie 7.8 Å or more apart and hardly couple, so they would be paramagnetic at all but the lowest temperatures.", "The electrons with a U may settle in several states, and this is the lowest that a search found in this cell."]}, "run_times": {"this_property": ["r²SCAN+U single point with density of states, 2 runs (18 atoms, 48 k-points, 256-point k-mesh for the density of states, spin-polarised): 1.9 min each on 16 vCPUs (Intel Xeon).", "Of these, the runs added for the analysis of the shells (methods run: r²SCAN+U) used 31 vCPU-minutes.", "Of these, the runs added for the analysis of the band edges (methods run: r²SCAN+U) used 30 vCPU-minutes.", "A calculation may also rest on runs that weren't added for it."]}}